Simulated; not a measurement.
{"formula": "Ca2FeCrO5", "space_group": "Pnma", "property": "orbital make-up of the electronic states", "method": {"name": "r²SCAN+U (U = 2.5 eV on Fe and 1 eV on Cr), with Löwdin's projections of the states", "program": "our DFT code", "known_error": "In our tests on eleven compounds of Cr to Ni, VASP's U, which acts on other orbitals than our DFT code's, gave the d states 1 to 9 points more of the valence edge, in one made the lowest empty state another band's, and moved the d states' centre up by up to 0.4 eV and the anion's p down by up to 0.6 in the five where those were compared, while another choice of orbitals often changes a share by 10 to 60% of itself."}, "notes": ["Our DFT code projects the states on free atoms' orbitals, made orthogonal by Löwdin's method, and our own script averages over energy, so counts and shares are approximate.", "A shell's centre is the mean energy of the middle 80% of its filled states, over all its element's atoms, and its marks are the means around their 10% and 90% points. Its count includes its share of the bonds, so a formally empty shell has one too.", "What a shell has below the lowest energy that is counted, as in the 2s bands of N, O and F, is left out, so its count can be short.", "Energies are from the valence-band top, and states are counted down to −12 eV. A shell may have gaps between its marks, so its centre is a mean and needn't be a level. Weight in a distant band can pull a mark far out, and the centre too.", "The U lowers the filled states of the shell that it acts on and raises the empty ones, so these figures depend on its size.", "The shares of the highest filled and the lowest empty state are means over any states that are degenerate with them. Those within 0.3 eV can differ, since a flatter band nearby can outweigh that state.", "The rest of the states lies in shells that aren't named, such as most elements' outer s, or in no orbital, as between the atoms. Most metals' empty p shells aren't projected on, so their neighbours' counts and shares take in part of that weight.", "The empty d shell of Ca is projected on for the shares, and not for the counts.", "The d shell of Ca is wide enough to take in part of the neighbours' states, so its weight in the filled states can be too high.", "The remaining notes are on the crystal's structure and ground state.", "In our tests on oxides, the gap in r²SCAN with a U missed measured ones by 0.5 eV on average, and was about as often too wide as too narrow.", "r²SCAN+U can choose the wrong magnetic order, or give one to a crystal that really has none."], "structure": {"cell": {"a": 5.4, "b": 14.52, "c": 5.593}, "sites": [["Ca", "8d", 0.02, 0.106, 0.4758], ["Fe", "4c", 0.0554, 0.25, 0.9329], ["Cr", "4a", 0, 0, 0], ["O", "4c", 0.4053, 0.25, 0.8761], ["O", "8d", 0.0237, 0.6377, 0.9283], ["O", "8d", 0.238, 0.517, 0.2618]], "relaxed_in": "r²SCAN+U (U = 2.5 eV on Fe and 1 eV on Cr)", "starting_structure": "a calculated one from the Materials Project"}, "values": {"filled_shells": {"Fe 3d": {"electrons_per_atom": 5.8, "centre_eV": -6.26, "lower_mark_eV": -7.4, "upper_mark_eV": -2.5}, "Cr 3d": {"electrons_per_atom": 4.1, "centre_eV": -2.54, "lower_mark_eV": -5.0, "upper_mark_eV": -0.4}, "O 2p": {"electrons_per_atom": 5.2, "centre_eV": -3.42, "lower_mark_eV": -5.5, "upper_mark_eV": -1.6}}, "shares_within_0.3_eV_of_the_valence_band_top_percent": {"Cr 3d": 57, "O 2p": 37, "Ca 3d": 3, "the rest": 3}, "shares_within_0.3_eV_of_the_conduction_band_bottom_percent": {"Fe 3d": 78, "Cr 3d": 9, "O 2p": 8, "Ca 3d": 2, "the rest": 3}, "shares_of_the_highest_filled_state_percent": {"Cr 3d": 56, "O 2p": 39, "Ca 3d": 3, "the rest": 2}, "shares_of_the_lowest_empty_state_percent": {"Fe 3d": 82, "Cr 3d": 8, "O 2p": 6, "Ca 3d": 1, "the rest": 3}}, "ground_state": {"method": "r²SCAN+U", "program": "our DFT code", "energy_above_hull_meV_per_atom": 10, "magnetic_order": "antiferromagnetic"}, "run_times": {"this_property": ["Our DFT code, r²SCAN+U single point with density of states, 2 runs (36 atoms, 75 k-points, 440-point k-mesh for the density of states, spin-polarised): 3.8 to 4.4 min each on 16 vCPUs (AMD EPYC).", "Of these, the runs added for the analysis of the shells (methods run: r²SCAN+U) used 61 vCPU-minutes.", "Of these, the runs added for the analysis of the band edges (methods run: r²SCAN+U) used 71 vCPU-minutes.", "A calculation may also rest on runs that weren't added for it."]}}